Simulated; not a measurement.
{"formula": "Cs4Y3NpSe8", "space_group": "R-3m", "property": "magnetic ordering temperature, exchange couplings and magnons", "method": {"name": "r²SCAN+rVV10 fit to collinear orders' energies, with a classical Monte Carlo", "program": "The DFT code and UppASD 6.0.2", "known_error": "Our tests had too few crystals with such spins to give its error."}, "notes": ["These values belong to the calculated collinear order, which may well not be the real one, and another order would have others.", "The couplings are from the energies of collinear orders, with the relaxed crystal held. 6 runs were made, in cells of up to 32 atoms. The k-meshes have 18 to 25 points.", "The Curie–Weiss temperature is much rougher than an ordering temperature, and can have the wrong sign where couplings compete.", "With the same couplings, quantum spins S would have mean-field and Curie–Weiss temperatures (S + 1)/S times as large as these classical ones.", "The remaining notes are on the crystal's structure and ground state.", "A partly filled 5f shell has several states in r²SCAN, and a calculation can end in one that is up to 0.1 eV per atom above the lowest, with another gap and another ranking of the magnetic orders.", "The ground state's moments on neptunium are the spins alone, without the orbital moments that spin–orbit coupling brings. The real moments on neptunium, and their order, may be quite different, or they may vanish.", "r²SCAN puts the filled 5f levels of neptunium too high and the empty ones too low, so the real gap may be much wider than r²SCAN's.", "With spin–orbit coupling a gap in r²SCAN+rVV10 is usually too narrow, so it needn't be nearer the real one than the gap without.", "r²SCAN+rVV10 can choose the wrong magnetic order, or give one to a crystal that really has none."], "caution": "Some of these results are doubtful; see the notes after them.", "structure": {"cell": {"a": 8.494, "c": 24.954}, "sites": [["Cs", "3a", 0, 0, 0], ["Cs", "9e", 0.5, 0, 0], ["Y", "9d", 0.5, 0, 0.5], ["Np", "3b", 0, 0, 0.5], ["Se", "6c", 0, 0, 0.2288], ["Se", "18h", 0.1637, 0.8363, 0.1039]], "relaxed_in": "r²SCAN+rVV10", "starting_structure": "a calculated one from the Alexandria database"}, "values": {"curie_temperature_K": null}, "ground_state": {"method": "r²SCAN+rVV10", "program": "dft", "energy_above_hull_meV_per_atom": 3, "magnetic_order": "ferromagnetic", "kind_of_order_is_decided_in_this_method": false}, "notes_on_the_results": {"notes": ["The fit is too poor for any of the figures below to be given as a value. Such a misfit comes from couplings of more than two spins, from orbitals that are filled differently in different orders, or from longer couplings than could be fitted.", "They are fitted to E = −Σ J e·e over pairs of unit vectors, so a positive J favours parallel spins. There are 2 couplings, out to 9.7 Å, which take in those of longer bonds. Of the couplings, 1 is too small to tell from none, and taken as none. The fit misses the energies by 0.59 meV per spin, where those energies span 1.3 meV per spin. The spins are Np 4.0 μB, by the orders' net moments. Spin–orbit coupling is left out, and the functional describes the f moments of Np badly, so what follows may be far from the truth.", "The chief couplings in meV, each with the first atom's number of such neighbours: Np–Np −0.12 (6 at 8.49 Å).", "All of one atom's couplings add up to: Np −0.72 meV.", "Cooled in UppASD, the model ends in a spiral or canted state, 0.54 meV per spin below this order. In that state the Np–Np pairs at 8.49 Å that are parallel in this order have a mean cosine of −0.50. The gain is under twice what the fit misses its own energies by, so it doesn't show which state is really lower.", "In a classical Monte Carlo (UppASD) the cooled state orders at 0.44 K, against 1.4 K in mean field. That state isn't the collinear order that was calculated. In one direction its order has next to no stiffness, since its layers or chains are hardly coupled or since couplings cancel, and a lone layer or chain of such spins never quite orders. So the Monte Carlo's figure is only an estimate: the temperature at which the order spreads across the finite sample that was simulated, or across one of its layers. Whether and where the real crystal orders would depend on its anisotropy and on quantum fluctuations, which are left out. The Curie–Weiss temperature is −2.8 K for these classical spins.", "The remaining notes are on the crystal's structure and ground state.", "The magnetic order is undecided, since the lowest states are too close to rank with confidence.", "The gap depends on the order: in r²SCAN+rVV10 and on the same k-points, another state, with opposed spins and no net moment, has a gap that is 0.09 eV wider."]}, "run_times": {"this_property": ["r²SCAN+rVV10 single point, 6 runs (32 atoms, spin-polarised): from 2.5 min (25 k-points) to 9.0 min (24 k-points) on 16 vCPUs (Intel Xeon), summing to 29 min.", "UppASD, classical Heisenberg Monte Carlo temperature scan with the model's ground state (1 spin and 3 couplings per cell, supercells of some thousands of spins): 37 s on 16 vCPUs (AMD EPYC).", "Together these used 7.9 vCPU-hours."]}}